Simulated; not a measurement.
{"formula": "MnFeAl12", "space_group": "Amm2", "property": "electron–phonon coupling and superconductivity", "method": {"name": "An attempt at harmonic phonons and their coupling to the electrons by linear response in r²SCAN, without spin–orbit coupling, and then at the isotropic Eliashberg equations, with an assumed μ* of 0.13, the conventional value (arXiv:cond-mat/9604124), which we take at the phonons' root mean square energy", "program": "dft", "known_error": "In our tests on 39 superconductors it gave 0.3 to 5.5 times the measured transition temperature, and typically 1.3 times, on 20 its λ was typically 1.5 times the value inferred from experiment, and a few metals that hardly superconduct, or don't, got transitions of up to 12 K."}, "notes": ["The remaining notes are on the crystal's structure and ground state.", "r²SCAN puts the magnetic metals Cr, Fe and Co too low in energy beside many of their compounds, so one that has been made can seem unstable, most of all where that element is among its competing phases.", "r²SCAN can give a metal moments that are too large, or that the real one lacks, and can choose the wrong order."], "caution": "Some of these results are doubtful; see the notes after them.", "structure": {"cell": {"a": 8.72, "b": 7.449, "c": 6.405}, "sites": [["Mn", "2a", 0, 0, 0], ["Fe", "2b", 0.5, 0, 0.0773], ["Al", "4c", 0.1507, 0, 0.6819], ["Al", "4c", 0.3488, 0, 0.3909], ["Al", "4d", 0, 0.1827, 0.3279], ["Al", "4e", 0.5, 0.1828, 0.7484], ["Al", "8f", 0.2513, 0.1752, 0.0359]], "relaxed_in": "r²SCAN", "starting_structure": "a calculated one from the Materials Project"}, "values": {"electron_phonon_coupling_lambda": null, "superconducting_temperature_K": null}, "ground_state": {"method": "r²SCAN", "program": "dft", "energy_above_hull_meV_per_atom": 8, "magnetic_order": "antiferromagnetic"}, "notes_on_the_results": {"notes": ["No value is given. The ground state has moments, which a run in PBEsol didn't keep, and this calculation is of the crystal without them.", "The run's numbers follow all the same. They may be far off.", "The DFT code relaxed the crystal again in r²SCAN, where its volume is 0.5% smaller. Linear response gave its harmonic phonons and their coupling to the electrons, on a mesh that stands for a supercell 11 Å wide. The electrons' smearing of 0.4 eV, with which the phonons were calculated, can hide a weak charge-density wave. For the sums over the Fermi surface, the phonons and their coupling were interpolated onto a much denser mesh.", "Coupling: λ = 0.31, with 0.26 states per eV per atom at r²SCAN's Fermi level. The phonons that couple have a logarithmic mean of 24.9 meV and a root mean square of 30.5 meV, so λ⟨ω²⟩ = 291 meV². That product goes inversely as the mass of the atoms that move, so it weighs light atoms most, and compares the strength of scattering only between crystals of like masses. The highest phonon is 57.6 meV.", "Phonons under 29.6 meV give half of λ. By wavevector, the 36% of the zone that couples most strongly gives half. The three lowest of the 42 branches give 16%. By the atoms that move, Mn gives 0.02, Fe gives 0.02 and Al gives 0.27.", "Transition: the isotropic Eliashberg equations give none down to 0.1 K with an assumed repulsion of μ* = 0.13, and 0.18 K with 0.10.", "The coupling makes the electrons 1 + λ = 1.31 times as heavy, and with that their heat capacity over the temperature is γ = 11.25 mJ/(mol K²) per formula unit. The bands alone give a plasma energy of E = 3.0 eV and a Fermi speed of v = 0.45 × 10⁶ m/s, in the mean over directions. With no isotropic transition, no gap, penetration depth or coherence length is given.", "With an eighth of the points on the mesh for the Fermi surface, λ comes out 3% lower. The full mesh's density of states is within 3% of the converged one. The phonons' own mesh wasn't refined. At q = (0, 0.5, 0.5), q = (0.5, 0, 0) and q = (0.5, 1, 0) in the reciprocal axes of the cell that is given, where a distortion would double the primitive cell, the phonons are merely interpolated, so an instability there could be missed."]}, "run_times": {"this_property": ["r²SCAN single point (14 atoms, 48 k-points): 8 s on 4 vCPUs (AMD EPYC).", "r²SCAN single point (14 atoms, 500 k-points): 10 s on 16 vCPUs (AMD EPYC).", "r²SCAN relaxation (14 atoms, 192 k-points, 5 steps): 5 s on 16 vCPUs (AMD EPYC).", "r²SCAN DFPT electron–phonon coupling with its ground state, Boltzmann resistivity and Eliashberg equations (14 atoms, 216 k-points, 8-point q-mesh, 4,096-point fine k- and q-mesh): 62 min on 60 vCPUs (Intel Xeon).", "Together these used 62 vCPU-hours."]}}